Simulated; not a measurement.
{"formula": "NaLuS2", "space_group": "R-3m", "property": "point defect", "of": {"defect": "P on S's site"}, "method": {"name": "HSE06 supercell at one k-point, with the atoms held where r²SCAN left them after a search in PBEsol, and corrected for its size", "program": "VASP 6.6.1, with our DFT code for the band gap and the permittivities, and pydefect 0.10.1 for the correction", "known_error": "Only two deep acceptors' levels were checked, which were 0.06 and 0.13 eV deeper than measured; it binds localised holes less deeply than our study in r²SCAN, by up to 2 eV in the widest gaps."}, "notes": ["Charges from +3 to −1 were calculated, in a supercell of 48 atoms whose images lie 10.4 Å apart. There, at one mean-value k-point, away from Γ, VASP relaxed 18 defect structures with PBEsol, and then, with r²SCAN, the best at each charge that the defect held. A relaxation stops, often at its first step in the second functional, once it is predicted to gain under 4 meV more in the first or 8 meV in the second, and that gain is counted. One that runs out of steps may have up to 50 meV left. The size correction (after Kumagai and Oba) uses a static permittivity of 8.2 to 14.1 by axis.", "VASP then ran HSE06 on six of the defect's structures and on the perfect cell, with the atoms held. Those are the states that were stable in r²SCAN or might become so, and the hybrid hasn't tested any other charge. The valence-band top is the perfect cell's highest level, moved by r²SCAN's step from its k-point to the true top, and the gap of 3.3 eV is HSE06's by our DFT code.", "Only the nearest neighbours are listed, so longer bonds may be left out.", "The remaining notes are on the crystal's structure and ground state.", "The gap in r²SCAN is typically 20 to 30% too narrow, by our tests."], "caution": "Some of these results are doubtful; see the notes after them.", "structure": {"cell": {"a": 3.886, "c": 19.825}, "sites": [["Na", "3a", 0, 0, 0], ["Lu", "3b", 0, 0, 0.5], ["S", "6c", 0, 0, 0.2414]], "relaxed_in": "r²SCAN", "starting_structure": "a measured one from the Crystallography Open Database"}, "values": {"host_band_gap_eV": 3.28, "stable_charges": [3, 1, 0, -1], "further_charges_may_be_stable": true, "transition_levels": [{"charges": "+3/+1", "above_valence_band_eV": 0.52, "below_conduction_band_eV": 2.76}, {"charges": "+1/0", "above_valence_band_eV": 0.82, "below_conduction_band_eV": 2.46}, {"charges": "0/-1", "above_valence_band_eV": 1.15, "below_conduction_band_eV": 2.13}]}, "ground_state": {"method": "r²SCAN", "program": "our DFT code", "energy_above_hull_meV_per_atom": 0, "magnetic_order": "none"}, "notes_on_the_results": {"notes": ["As the Fermi level rises through the gap, the defect's charge goes from +3 to +1, then 0, then −1. (+3/+1) lies 0.52 eV above the valence-band top and 2.76 eV below the conduction-band bottom. It takes more than one electron at once, but there the charge +2 lies 0.01 eV higher, so near that a negative U isn't shown. (+1/0) lies 0.82 eV above the valence-band top and 2.46 eV below the conduction-band bottom. (0/−1) lies 1.15 eV above the valence-band top and 2.13 eV below the conduction-band bottom.", "Counting from the valence-band top, the study from r²SCAN's energies, in the same gap, has (+3/+2) at 0.39 eV; (+2/0) unsettled at 0.52 eV; (0/−1) at 1.31 eV. That study's energy at a charge of 0 isn't plain r²SCAN's, whose self-interaction tends to spread a carrier. The trapped hole's energy is taken from its orbital, as calculated in the same structure without that carrier.", "At a charge of −1, it has 3 Lu at 2.65 Å and 3 Na at 2.83 Å, where S had 3 Lu at 2.69 Å and 3 Na at 2.89 Å. At a charge of 0, with one unpaired electron and 60% of the atoms' spin on one P, it has 3 Lu at 2.74 to 2.78 Å and 3 Na at 2.89 Å, where S had 3 Lu at 2.69 Å and 3 Na at 2.89 Å. At a charge of +1, it has 1 S at 2.30 Å, 3 Lu at 2.62 to 2.83 Å and 1 Na at 2.94 Å, where S had 3 Lu at 2.69 Å and 3 Na at 2.89 Å (of which 2 Na are now 3.46 Å away), and lies 0.6 Å off the site, and one S atom has moved 0.8 Å towards the defect's site. At a charge of +3, it has 2 S at 2.17 to 2.19 Å and 3 Lu at 2.50 to 2.81 Å, where S had 3 Lu at 2.69 Å and 3 Na at 2.89 Å (of which 3 Na are now 3.82 to 4.29 Å away), and lies 1.4 Å off the site, and one Lu atom has moved 0.8 Å away from the defect's site.", "With self-interaction taken out, the study in r²SCAN traps a hole 1.31 eV from the valence-band top, at a charge of 0. Methods can differ by half an eV or more on such a carrier, even on one structure.", "HSE06 often makes so wide a gap too narrow, by a few tenths of an eV or, in the widest, by over 2 eV, so levels may lie further from one edge or both than is given, and one just inside the true gap may be missed."]}, "run_times": {"this_property": ["Our DFT code, r²SCAN single point (4 atoms, 108 k-points): 4 s on 4 vCPUs (Intel Xeon).", "Our DFT code, HSE06 single point (4 atoms, 108 k-points): 8 s on 16 vCPUs (AMD EPYC).", "Our DFT code, r²SCAN single point with band energies (4 atoms, 256 k-points, bands at 4 k-points): 8 s on 4 vCPUs (Intel Xeon).", "Our DFT code, r²SCAN DFPT Γ-point phonons, permittivity and Born charges with their ground state (4 atoms, 108 k-points, further k-points of its own for the field's response): 42 s on 4 vCPUs (Intel Xeon).", "pydefect, finite-size charge corrections, 32 runs: 1 to 4 s each on 4 vCPUs, summing to 76 s.", "Its runs, timed or not, include those on the perfect crystal, and the semilocal search for the defect's structures."]}}